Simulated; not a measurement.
{"formula": "KSi2BO6", "space_group": "P2_12_12_1", "property": "band gap", "method": {"name": "HSE06, without phonons or spin–orbit coupling, but for the values that name the coupling", "program": "dft"}, "notes": ["HSE06's band edges were sought on its k-mesh, at points where the ground state's bands lie at or near their edges, and where its own levels pointed to a narrower gap. So a place that symmetry doesn't fix is usually taken from those bands, and is only rough.", "Coordinates of k are in the reciprocal axes of the conventional cell."], "structure": {"cell": {"a": 4.705, "b": 9.96, "c": 10.445}, "sites": [["K", "4a", 0.2004, 0.0332, 0.3112], ["Si", "4a", 0.2134, 0.3915, 0.4349], ["Si", "4a", 0.2339, 0.3016, 0.9244], ["B", "4a", 0.2101, 0.2315, 0.6572], ["O", "4a", 0.0136, 0.3043, 0.3408], ["O", "4a", 0.0245, 0.8046, 0.472], ["O", "4a", 0.0454, 0.12, 0.6035], ["O", "4a", 0.1117, 0.255, 0.7891], ["O", "4a", 0.1234, 0.5502, 0.4197], ["O", "4a", 0.1663, 0.357, 0.5851]], "relaxed_in": "r²SCAN", "starting_structure": "a measured one from the Crystallography Open Database"}, "values": {"band_gap_eV": 7.34, "gap_type": "indirect", "valence_top_at": "near k = (0.37, 0, 0)", "conduction_bottom_at": "Γ", "least_direct_gap_eV": 7.38, "least_direct_gap_at": "Γ", "band_gap_with_spin_orbit_eV": 7.34}, "ground_state": {"method": "r²SCAN", "program": "dft", "energy_above_hull_meV_per_atom": 0, "band_gap_eV": 6.19, "magnetic_order": "none"}, "notes_on_the_results": {"notes": ["Spin–orbit coupling doesn't change the gap in r²SCAN on this structure, and so is taken not to change HSE06's."], "on_the_method": {"known_error": "In our tests on 19 crystals other than halides to which it gave over 6 eV, HSE06 missed the measured gap, mostly an edge of absorption, by 0.65 eV on average, and was usually too narrow."}}, "run_times": {"this_property": ["HSE06 single point with band energies (40 atoms, 12 k-points, bands at 5 k-points): 70 s on 16 vCPUs (AMD EPYC).", "r²SCAN+SOC single point with band energies (40 atoms, 24 k-points, with a search for the band edges over many further k-points): 3.2 min on 16 vCPUs (AMD EPYC).", "Together these used 69 vCPU-minutes.", "Of these, the runs added for a study of the band edges with spin–orbit coupling (methods run: r²SCAN+SOC) used 51 vCPU-minutes.", "A calculation may also rest on runs that weren't added for it."]}}